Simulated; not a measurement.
{"formula": "W7MoSe16", "space_group": "P-6m2", "property": "point defect", "of": {"defect": "W on Mo's site"}, "method": {"name": "DD-RSH-CAM supercell at one k-point, with the atoms held where r²SCAN+rVV10 left them after a search in PBEsol, and corrected for its size", "program": "VASP 6.6.1, with our DFT code for the band gap and the permittivities, and pydefect 0.10.1 for the correction", "known_error": "This sort of defect wasn't checked systematically, but donors' levels deeper than 0.1 eV were 0.4 eV from measured ones on average, and anion vacancies' 0.2 eV."}, "notes": ["Charges from +2 to −2 were calculated, in a supercell of 72 atoms whose images lie 11.4 Å apart. There, at one mean-value k-point, away from Γ, VASP relaxed twelve defect structures with PBEsol, and then, with r²SCAN+rVV10, the best at each charge that the defect held. A relaxation stops, often at its first step in the second functional, once it is predicted to gain under 4 meV more in the first or 8 meV in the second, and that gain is counted. One that runs out of steps may have up to 50 meV left. The size correction (after Kumagai and Oba) uses a static permittivity of 6.4 to 14.8 by axis.", "Where W has a partly filled d or f shell, its levels are less sure, since its structures and spins are r²SCAN's, and a hybrid too can misplace such a shell.", "An electron that might trap itself beside it wasn't sought. Only the nearest neighbours are listed, so longer bonds may be left out."], "caution": "The crystal's structure or ground state is in some doubt; see the notes after the results.", "values": {"host_band_gap_eV": 1.47, "stable_charges": [0], "transition_levels": []}, "structure": {"cell": {"a": 6.602, "c": 13.143}, "sites": [["W", "1a", 0, 0, 0], ["W", "3j", 0.5, 0.5, 0], ["W", "3k", 0.8327, 0.1673, 0.5], ["Mo", "1d", "1/3", "2/3", 0.5], ["Se", "2g", 0, 0, 0.3737], ["Se", "2h", "1/3", "2/3", 0.1267], ["Se", "6n", 0.5001, 0.4999, 0.3734], ["Se", "6n", 0.8333, 0.1667, 0.1267]], "relaxed_in": "r²SCAN+rVV10", "starting_structure": "an ordered model of a disordered alloy, made by putting other elements into a structure from the Materials Project or the Crystallography Open Database and relaxing it with the learned potential PET-OMat"}, "ground_state": {"method": "r²SCAN+rVV10", "program": "our DFT code", "energy_above_hull_meV_per_atom": 0, "magnetic_order": "none"}, "notes_on_the_results": {"notes": ["VASP then ran DD-RSH-CAM on one of the defect's structures and on the perfect cell, with the atoms held. Those are the states that were stable in r²SCAN or might become so, and the hybrid hasn't tested any other charge. The valence-band top is the perfect cell's highest level, moved by r²SCAN's step from its k-point to the true top, and the gap of 1.5 eV is DD-RSH-CAM's by our DFT code. These values leave out spin–orbit coupling, which narrows the ground state's gap by 0.07 eV. DD-RSH-CAM's share of exact exchange falls from 100% at short range to 8% at long range, which is the inverse of the crystal's electronic permittivity, and is half way between at 0.4 Å. Where a band edge is made of d levels whose shell isn't full, DD-RSH-CAM's gap can be far too wide: by 1 to 3 eV in the monoxides from MnO to NiO (Liu et al., 2020, J. Phys.: Condens. Matter 32, 015502). In our tests it is 0.7 eV too wide in TiO₂, whose shell is empty, and in LiCoO₂, whose cobalt has no moment, it is 6.5 eV where HSE06 gives 4.2.", "The defect is neutral at every Fermi level, with no level found in the gap. No positive state was found to be stable in the gap. No negative state was found to be stable in the gap.", "Counting from the valence-band top, the study from r²SCAN+rVV10's energies, in HSE06's gap of 1.5 eV, has no level in the gap.", "At a charge of 0, it has 6 Se at 2.53 Å, where Mo had 6 Se at 2.53 Å.", "The remaining notes are on the crystal's structure and ground state.", "At its size, the gap in r²SCAN+rVV10 is typically 20 to 40% too narrow, by our tests, and can be under half the real one."]}, "run_times": {"this_property": ["Our DFT code, r²SCAN DFPT permittivity and Born charges with their ground state (24 atoms, 75 k-points, further k-points of its own for the field's response): 4.0 min on 4 vCPUs (AMD EPYC 9R45).", "Our DFT code, RPA@r²SCAN dielectric matrix at one q-point with its ground state (24 atoms, 4 k-points, 2,069 empty bands, 150 eV screening cutoff): 87 s on 16 vCPUs (AMD EPYC).", "Our DFT code, DD-RSH-CAM single point (24 atoms, 32 k-points): 3.7 min on 16 vCPUs (AMD EPYC).", "Our DFT code, DD-RSH-CAM's screened stand-in single point with band energies (24 atoms, 32 k-points, bands at 3 k-points): 3.0 min on 32 vCPUs (AMD EPYC).", "Our DFT code, r²SCAN single point, 2 runs (24 atoms): 18 s (32 k-points) and 41 s (108 k-points) on 4 vCPUs (AMD EPYC 9R45).", "Our DFT code, r²SCAN single point with band energies (24 atoms, 32 k-points, bands at 40 k-points): 27 s on 16 vCPUs (AMD EPYC).", "Our DFT code, r²SCAN single point with band energies, 3 runs (24 atoms): from 33 s (32 k-points, bands at 8 k-points) to 36 s (75 k-points, bands at 4 k-points) on 4 vCPUs (AMD EPYC), summing to 1.7 min.", "Our DFT code, HSE06 single point with band energies (24 atoms, 32 k-points, bands at 2 k-points): 2.4 min on 32 vCPUs (AMD EPYC).", "Our DFT code, r²SCAN DFPT Γ-point phonons, permittivity and Born charges with their ground state (24 atoms, 75 k-points, further k-points of its own for the field's response): 4.9 min on 16 vCPUs (AMD EPYC).", "pydefect, finite-size charge corrections, 11 runs: 2 to 3 s each on 4 vCPUs (AMD EPYC), summing to 29 s.", "Its runs, timed or not, include those on the perfect crystal, and the semilocal search for the defect's structures."]}}